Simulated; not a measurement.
{"formula": "Fe2O3", "space_group": "R-3c", "property": "band gap", "method": {"name": "HSE06, without phonons or spin–orbit coupling", "program": "dft", "known_error": "In our tests on 44 magnetic insulators of 3d metals, HSE06 missed the measured gap, mostly an edge of absorption, by 0.7 eV on average, and was usually too wide."}, "notes": ["HSE06's band edges were sought on its k-mesh, at points where the ground state's bands lie at or near their edges, and where its own levels pointed to a narrower gap. So a place that symmetry doesn't fix is usually taken from those bands, and is only rough.", "Excitations within a partly filled d shell can absorb light far below this gap.", "Coordinates of k are in the reciprocal axes of the conventional cell.", "The remaining notes are on the crystal's structure and ground state.", "r²SCAN+U can choose the wrong magnetic order, or give one to a crystal that really has none."], "structure": {"cell": {"a": 5.048, "c": 13.784}, "sites": [["Fe", "12c", 0, 0, 0.145], ["O", "18e", 0.3055, 0, 0.25]], "relaxed_in": "r²SCAN+U (U = 2.5 eV on Fe)", "starting_structure": "a measured one from the Crystallography Open Database"}, "values": {"band_gap_eV": 3.42, "gap_type": "indirect, but nearly direct", "valence_top_at": "near k = (0.16, 0.39, 0.09)", "conduction_bottom_at": "near k = (0.04, 0.46, 0.58)", "least_direct_gap_eV": 3.43, "least_direct_gap_at": "near k = (0.16, 0.39, 0.09)", "sizes_of_the_largest_moments_within_atomic_spheres_μB": {"Fe": 3.94}}, "measured": ["The measured band gap is about 2.2 eV, at an unstated temperature, taken here to be of the form with space group R-3c (quoted by Ahart et al., Physical Chemistry Chemical Physics, 2020).", "The measured optical gap is about 2.15 eV, at room temperature, from the reflectance spectrum, on a powder, taken here to be of the form with space group R-3c (Rettie et al., Journal of Materials Chemistry C, 2016).", "A measured gap includes the effects of vibrations and of spin–orbit coupling, which usually narrow it, and an optical one is lower again by the exciton's binding. Where the gap is indirect, a value that isn't said to be direct or indirect may be the lowest direct gap.", "A measured optical gap includes the effect of vibrations, which usually narrow it, by as much as 1 eV in the widest gaps. The exciton's binding lowers it too, and only some calculations include that. It can lie above a calculated one where the gap is indirect or forbidden, or where it is read from a Tauc plot, which depends on the kind of transition that is assumed.", "Measured: band gap 2.2 eV (hematite, direct).", "Measured: band gap 2.2 eV (hematite).", "Measured: band gap 2.2 eV (α, pure).", "Measured: ordered moment 5 μB (α, corundum, for Fe).", "Measured: ordered moment 5 μB (α, corundum, for Fe, approximate, neutron diffraction).", "Measured: ordered moment 4.9 μB (α, for Fe, 4.2 K).", "Measured: smallest direct gap 2.58 eV (corundum, photoelectrochemical spectral response)."], "ground_state": {"method": "r²SCAN+U", "program": "dft", "energy_above_hull_meV_per_atom": 0, "band_gap_eV": 2.44, "magnetic_order": "antiferromagnetic"}, "notes_on_the_results": {"notes": ["At their nearest, the two edges' k-points lie 0.27 Å⁻¹ apart."]}, "run_times": {"this_property": ["HSE06 single point with band energies (10 atoms, 4×4×4 k-mesh, bands at 3 k-points, spin-polarised): 45 s on 16 vCPUs (Intel Xeon)."]}}